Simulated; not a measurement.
{"formula": "TiCl3", "space_group": "C2/c", "property": "orbital make-up of the electronic states", "method": {"name": "r²SCAN+U+rVV10 (U = 1.4 eV on Ti), with Löwdin's projections of the states", "program": "our DFT code", "known_error": "In our tests on eleven compounds of Cr to Ni, VASP's U, which acts on other orbitals than our DFT code's, gave the d states 1 to 9 points more of the valence edge, in one made the lowest empty state another band's, and moved the d states' centre up by up to 0.4 eV and the anion's p down by up to 0.6 in the five where those were compared, while another choice of orbitals often changes a share by 10 to 60% of itself."}, "notes": ["Our DFT code projects the states on free atoms' orbitals, made orthogonal by Löwdin's method, and our own script averages over energy, so counts and shares are approximate.", "A shell's centre is the mean energy of the middle 80% of its filled states, over all its element's atoms, and its marks are the means around their 10% and 90% points. Its count includes its share of the bonds, so a formally empty shell has one too.", "Energies are from the valence-band top, and states are counted down to −17 eV. A shell may have gaps between its marks, so its centre is a mean and needn't be a level. Weight in a distant band can pull a mark far out, and the centre too.", "The U lowers the filled states of the shell that it acts on and raises the empty ones, so these figures depend on its size.", "The shares of the highest filled and the lowest empty state are means over any states that are degenerate with them. Those within 0.3 eV can differ, since a flatter band nearby can outweigh that state.", "The rest of the states lies in shells that aren't named, such as most elements' outer s, or in no orbital, as between the atoms. Most metals' empty p shells aren't projected on, so their neighbours' counts and shares take in part of that weight.", "The remaining notes are on the crystal's structure and ground state.", "In our tests on five chlorides and bromides, the gap in r²SCAN with a U was up to 1.5 eV too narrow.", "r²SCAN+U+rVV10 can choose the wrong magnetic order, or give one to a crystal that really has none.", "A U can give moments to a compound with one d electron that really has none, as it does the metal SrVO₃, and VO₂, whose ions really pair."], "caution": "The crystal's structure or ground state is in some doubt; see the notes after the results.", "values": {"filled_shells": {"Ti 3d": {"electrons_per_atom": 2.4, "centre_eV": -2.58, "lower_mark_eV": null, "upper_mark_eV": -0.1}, "Cl 3p": {"electrons_per_atom": 5.4, "centre_eV": -3.26, "lower_mark_eV": -4.6, "upper_mark_eV": -2.0}}, "shares_within_0.3_eV_of_the_valence_band_top_percent": {"Ti 3d": 80, "Cl 3p": 19, "the rest": 1}, "shares_within_0.3_eV_of_the_conduction_band_bottom_percent": {"Ti 3d": 87, "Cl 3p": 11, "the rest": 2}, "shares_of_the_highest_filled_state_percent": {"Ti 3d": 84, "Cl 3p": 15, "the rest": 1}, "shares_of_the_lowest_empty_state_percent": {"Ti 3d": 86, "Cl 3p": 12, "the rest": 3}}, "structure": {"cell": {"a": 6.11, "b": 10.896, "c": 11.623, "beta": 90.52}, "sites": [["Ti", "4e", 0, 0.0054, 0.25], ["Ti", "4e", 0, 0.3287, 0.25], ["Cl", "8f", 0.1484, 0.1672, 0.1302], ["Cl", "8f", 0.1815, 0.156, 0.6311], ["Cl", "8f", 0.1811, 0.5099, 0.6313]], "relaxed_in": "r²SCAN+U+rVV10 (U = 1.4 eV on Ti)", "starting_structure": "a measured one from the Crystallography Open Database"}, "ground_state": {"method": "r²SCAN+U+rVV10", "program": "our DFT code", "energy_above_hull_meV_per_atom": 0, "magnetic_order": "antiferromagnetic"}, "notes_on_the_results": {"notes": ["Part of Ti 3d lies far down, among the s bands, which pull its lower mark down to −7.5 eV, so that isn't given as a value.", "The remaining notes are on the crystal's structure and ground state.", "In its magnetic order, a distortion shifts atoms by up to 0.01 Å, which is averaged out in the structure that is given.", "The electrons with a U may settle in several states, and this is the lowest that a search found in this cell."]}, "run_times": {"this_property": ["Our DFT code, r²SCAN+U+rVV10 single point with density of states (64 atoms, 3×3×3 k-mesh, 150-point k-mesh for the density of states, spin-polarised): 27 min on 16 vCPUs (AMD EPYC)."]}}